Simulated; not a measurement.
{"formula": "Co3Ni4Pt2", "space_group": "C2/m", "property": "magnetic moments under pressure", "method": {"name": "r²SCAN, from cells of slightly less and more volume with the shape and atoms relaxed, at 0 K", "program": "dft", "known_error": "In our tests of r²SCAN on three strongly magnetic metals, the net moment's fall with pressure was within 12% of the measured one in two of them, but three times too small in YFe₂, and in 29 crystals whose d ln m/d ln V was 1 or more, another meta-GGA found no magnetic order in half, and typically differed by a factor of two in the rest."}, "notes": ["The values leave out spin–orbit coupling.", "The remaining notes are on the crystal's structure and ground state.", "r²SCAN puts the magnetic metals Cr, Fe and Co too low in energy beside many of their compounds, so one that has been made can seem unstable, most of all where that element is among its competing phases.", "r²SCAN can give a metal moments that are too large, or that the real one lacks, and can choose the wrong order."], "values": {"log_moment_slope_with_log_volume": 0.51, "hydrostatic_bulk_modulus_GPa": 219}, "structure": {"cell": {"a": 8.007, "b": 3.62, "c": 7.696, "beta": 107.45}, "sites": [["Co", "2a", 0, 0, 0], ["Co", "4i", 0.3396, 0, 0.4483], ["Ni", "4i", -0.0011, 0, 0.3379], ["Ni", "4i", 0.3315, 0, 0.1096], ["Pt", "4i", 0.3338, 0, 0.7755]], "relaxed_in": "r²SCAN", "starting_structure": "a calculated one from the Alexandria database"}, "ground_state": {"method": "r²SCAN", "program": "dft", "energy_above_hull_meV_per_atom": 34, "magnetic_order": "ferromagnetic"}, "notes_on_the_results": {"notes": ["With 2% less and more volume (steps of 0.02 in ln V), and the shape and atoms relaxed, in the same magnetic order, the pressure changes by +4.60 and −4.16 GPa, which is a bulk modulus of 219 GPa. Each 1% of volume changes a by 0.27%, b by 0.39% and c by 0.31%, and the angles too.", "The integral of the spin density's size, which is 1.26 μB per atom, changes by −1.03% when squeezed and by +1.00% when stretched, so d ln m/d ln V is 0.51. The net moment changes by −0.080 and +0.079 μB per formula unit."]}, "run_times": {"this_property": ["r²SCAN relaxation in a fixed cell, 9 runs (9 atoms, 960 k-points, spin-polarised): from 20 s (1 step) to 1.8 min (4 steps) on 16 vCPUs, summing to 9.5 min."]}}